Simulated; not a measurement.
{"reaction": "Pb(NH2)4 → Pb(NH2)3 + NH2", "what": "Loss of NH2 from tetraamidolead as a radical, in the gas", "ligands": {"NH2": "amido"}, "about": "Each species is calculated as one uncharged molecule in vacuum, in its lowest form found, whatever its form in a real solid, liquid or vapour. Molecules are chosen to fill series, and some have never been made.", "series": ["Loss of NH2 from M(NH2)4 as a radical, in the gas", "Loss of X from PbX4 as a radical, in the gas"], "method": {"program": "The DFT code, in Gaussian basis sets, with all electrons and scalar relativity (X2C).", "structures": "Shapes, conformers and spins were searched with the learned potential OrbMol-v2. The lowest few of each spin were then relaxed in PBE0-D3(BJ), which also gave the harmonic vibrations. That used x2c-TZVPPall on C and H, and the energies' basis on other atoms.", "energies": "Single points on those structures, each with a search for lower electronic states, in x2c-TZVPPall (quadruple zeta from K on) with added diffuse functions, and with no counterpoise correction. Open shells are unrestricted, and so is a singlet where that lowers it. Each species has the spin that is lowest in ωB97M-V, which is the main method. ωB97M(2) is a double hybrid.", "CCSD(T)": "On restricted Hartree–Fock orbitals, in x2c-TZVPPall, plus MP2's change on going to x2c-QZVPPall with added diffuse functions. Hf to Hg instead have cc-pwCVTZ-PP and cc-pwCVQZ-PP, with core potentials. The valence is correlated, with any shells just under it, and the rest is frozen. It isn't extrapolated to a complete basis.", "thermal_terms": "An ideal gas at 1 bar, of rigid rotors with PBE0-D3(BJ)'s unscaled harmonic vibrations. The entropy of modes under about 100 cm⁻¹ is damped by Grimme's formula. Only one conformer counts, so entropies and free energies of floppy molecules are rough. All the methods share these terms, and the spin–orbit shift.", "charges_and_bond_orders": "Intrinsic charges and spin populations come from the DFT code's own form of intrinsic atomic orbitals, and bond orders are Wiberg–Mayer indices in similar orbitals.", "spin_orbit_coupling": "Its shift is that of self-consistent two-component PBE0, in a triple-zeta basis with spin–orbit core potentials on heavy atoms. A light degenerate radical has its first-order lowering instead, and a free F, Cl or Br atom has its hydride's shift plus that lowering (an atom's from the DFT code's built-in PBE atom)."}, "check_against_measurements": "This reaction counts as unchecked, as the check had too few cases like it. On 36 measured main-group bond enthalpies (nearly all to H, halogens or alkyls, and none of them to Ga or In), ωB97M-V is off by a mean of 10 kJ/mol (3.1%), and passes the marks that were set beforehand.", "check_of_the_search": "Of 139 random reactions that were searched again, with 2.5 times the effort and other random starts, 0 of 263 species and 2 of 32 saddles came out over 4 kJ/mol lower. The largest fall in a barrier was 41 kJ/mol (13%). The reaction enthalpies moved by a mean of 0.1 kJ/mol (0.04%). That leaves out 1 whose repeat hadn't ended.", "products_less_reactants": {"enthalpy_at_298_K_kJ_per_mol": {"ωB97M-V": 204.3, "PBE0-D3(BJ)": 184.2, "r²SCAN-D4": 161.9, "ωB97M(2)": 211.1, "CCSD(T)": 204.1}, "agreement": "The 5 values agree on its sign. They span 49 kJ/mol, or 24% of ωB97M-V's.", "its_parts_kJ_per_mol": {"ωB97M-V electronic energy": 221.1, "spin–orbit shift": -0.7, "PBE0-D3(BJ) zero-point energy": -19.5, "heating to 298 K": 3.4}, "PBE0-D3(BJ)_entropy_at_298_K_J_per_mol_K": 153, "ωB97M-V_Gibbs_energy_at_1_bar_kJ_per_mol": {"298 K": 159, "500 K": 126, "700 K": 93}, "D3(BJ)_dispersion's_part_of_PBE0's_value_kJ_per_mol": 5.7}, "the_broken_bond_in_PBE0-D3(BJ)": {"ligand": "NH2", "distances_Å": {"Pb–N": 2.13}, "bond_order": 0.8, "relaxed_force_constant_N_per_m": 210, "ligand's_intrinsic_charge_e": -0.35, "ligand's_Bader_charge_e": -0.43, "electronic_energy_to_part_the_unrelaxed_fragments_kJ_per_mol": 236, "their_relaxation_afterwards_kJ_per_mol": {"the rest": -36, "the ligand": -1}}, "ceilings_on_the_rate": {"method": "A rough ceiling, as no path was searched: the equilibrium constant, times the rate at which the two products would rejoin if every collision of hard spheres 5 Å across did so, and at most kT/h. A barrier to rejoining, a change of spin or the need to line up makes the real rate lower, perhaps by powers of ten. It's the forward rate alone, in the high-pressure limit, so a small molecule at a reactor's pressure can be far slower, and a surface far faster. The rates aren't checked against measurements, and an error of 10 kJ/mol changes one 8-fold at 300 °C. The methods share their entropies, whose error can be tenfold too, and isn't in the spread.", "200 °C": {"log10_of_the_rate_per_s": {"ωB97M-V": -4.4, "PBE0-D3(BJ)": -2.2, "r²SCAN-D4": 0.3, "ωB97M(2)": -5.1, "CCSD(T)": -4.4}, "spread_across_methods_in_powers_of_ten": 5.4, "in_ωB97M-V": {"set_by": "the products' parting", "ΔH_kJ_per_mol": 204, "log10_of_the_prefactor_of_exp(−ΔH/RT)_per_s": 18.1}}, "300 °C": {"log10_of_the_rate_per_s": {"ωB97M-V": -0.4, "PBE0-D3(BJ)": 1.4, "r²SCAN-D4": 3.4, "ωB97M(2)": -1.0, "CCSD(T)": -0.4}, "spread_across_methods_in_powers_of_ten": 4.5, "in_ωB97M-V": {"set_by": "the products' parting", "ΔH_kJ_per_mol": 203, "log10_of_the_prefactor_of_exp(−ΔH/RT)_per_s": 18.1}}, "400 °C": {"log10_of_the_rate_per_s": {"ωB97M-V": 2.4, "PBE0-D3(BJ)": 3.9, "r²SCAN-D4": 5.6, "ωB97M(2)": 1.8, "CCSD(T)": 2.4}, "spread_across_methods_in_powers_of_ten": 3.8, "in_ωB97M-V": {"set_by": "the products' parting", "ΔH_kJ_per_mol": 203, "log10_of_the_prefactor_of_exp(−ΔH/RT)_per_s": 18.1}}}, "species": [{"species": "Pb(NH2)4", "name": "tetraamidolead", "formula": "H8N4Pb", "spin": "singlet", "starts_relaxed": {"by the learned potential": 32, "by DFT, until clearly higher": 2}, "in_PBE0-D3(BJ)": {"bonds_to_the_centre": [{"ligand": "NH2", "count": 4, "distances_Å": {"Pb–N": 2.13}, "bond_order": 0.8, "relaxed_force_constant_N_per_m": 210, "ligand's_intrinsic_charge_e": -0.35}], "angles_degrees": {"N–Pb–N": [103, 113]}, "centre's_charge_e": {"intrinsic": 1.39, "Bader": 1.72}, "dipole_moment_D": 0.03, "highest_filled_level_eV": -7.3, "orbital_gap_eV": 5.65, "zero_point_energy_kJ_per_mol": 263.7, "entropy_at_298_K_J_per_mol_K": 417, "strongest_harmonic_infrared_bands_[cm⁻¹,km/mol]": [[178, 65], [516, 247], [705, 197], [721, 62], [1550, 48]], "atoms_Å": "Pb 0.000 0.000 0.000; N 1.648 1.107 0.770; H 1.784 1.922 0.180; H 2.489 0.547 0.667; N -1.487 1.498 -0.285; H -1.538 2.055 0.562; H -2.390 1.042 -0.370; N -0.629 -1.555 1.312; H -0.573 -1.215 2.267; H 0.046 -2.312 1.249; N 0.468 -1.047 -1.795; H 0.492 -0.379 -2.560; H -0.302 -1.675 -2.003"}}, {"species": "Pb(NH2)3", "name": "triamidolead", "formula": "H6N3Pb", "spin": "doublet", "⟨S²⟩_in_ωB97M-V": 0.77, "starts_relaxed": {"by the learned potential": 32, "by DFT, until clearly higher": 1}, "in_PBE0-D3(BJ)": {"bonds_to_the_centre": [{"ligand": "NH2", "count": 3, "distances_Å": {"Pb–N": 2.171}, "bond_order": 0.85, "relaxed_force_constant_N_per_m": 164, "ligand's_intrinsic_charge_e": -0.3}], "angles_degrees": {"N–Pb–N": [100]}, "centre's_charge_e": {"intrinsic": 0.91, "Bader": 1.22}, "centre's_intrinsic_spin_population": 0.26, "dipole_moment_D": 2.92, "highest_filled_level_eV": -6.01, "orbital_gap_eV": 2.51, "zero_point_energy_kJ_per_mol": 193.8, "entropy_at_298_K_J_per_mol_K": 375, "strongest_harmonic_infrared_bands_[cm⁻¹,km/mol]": [[447, 60], [625, 112], [666, 209], [1540, 68], [3498, 56]], "atoms_Å": "Pb 0.000 0.000 0.000; N 0.669 1.658 -1.232; H 1.166 2.331 -0.654; H 1.320 1.362 -1.952; N -0.364 1.053 1.863; H 0.336 0.840 2.567; H -1.258 0.762 2.249; N -2.040 -0.189 -0.717; H -2.389 -1.140 -0.651; H -2.079 0.065 -1.700"}}, {"species": "NH2", "name": "aminyl radical", "formula": "H2N", "smiles": "[NH2]", "spin": "doublet", "⟨S²⟩_in_ωB97M-V": 0.753}], "run_times": ["search over shapes, conformers and spins, with the learned potential OrbMol-v2, 3 runs (3 to 13 atoms): 13 to 94 s each on 4 vCPUs (AMD EPYC).", "PBE0-D3(BJ) relaxations and vibrations, in the DFT code (13 atoms): 226 s on 8 vCPUs (Intel Xeon).", "single points in four functionals, with PBE0's charges and bond orders, in the DFT code (13 atoms): 95 s on 8 vCPUs (AMD EPYC).", "PBE0-D3(BJ) relaxations and vibrations, in the DFT code, 2 runs (3 to 10 atoms): 11 to 482 s each on 4 vCPUs (AMD EPYC).", "single points in four functionals, with PBE0's charges and bond orders, in the DFT code, 2 runs (3 to 10 atoms): 13 to 123 s each on 4 vCPUs (AMD EPYC).", "PBE0 single points without and with spin–orbit coupling, in the DFT code, 3 runs (3 to 13 atoms): 6 to 52 s each on 4 vCPUs (AMD EPYC).", "CCSD(T) in a triple-zeta basis, and MP2 in a quadruple-zeta one, in the DFT code, 2 runs (10 to 13 atoms): 85 to 212 s each on 16 vCPUs (AMD EPYC).", "CCSD(T) in a triple-zeta basis, and MP2 in a quadruple-zeta one, in the DFT code (3 atoms): 6 s on 4 vCPUs (AMD EPYC).", "PBE0-D3(BJ) single points of the two unrelaxed fragments, in the DFT code (10 atoms): 12 s on 4 vCPUs (AMD EPYC)."]}